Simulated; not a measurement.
{"material": "amorphous SiO₂/largely crystalline HfO₂ with an oxide layer of 50% Al and 50% Ho, at 10.9×10¹⁴ cations/cm²", "family": "thinner and thicker dipole layers between amorphous silica and largely crystalline hafnia", "design": {"dopant": "Al", "codopant": "Ho", "share": 50, "cations": 12}, "added_cations_1e14_per_cm2": {"Al": 5.44, "Ho": 5.44}, "method": "Learned potentials made this structure. NEP89 quenched the two films, and PET-MAD relaxed them, and then, with every mass set to 25 u, melted the middle of the stack at 5000 K, held it at 3200 K for 4.5 ps, cooled it to 1400 K in 9 ps and then to 100 K, and relaxed it. r²SCAN in our DFT code at 500 eV (PAW, Γ point, dipole correction) then relaxed it for up to 12 steps, towards 0.12 eV/Å. Atoms tagged 0 stayed where the potentials put them, and those tagged 2 moved as one body. The undoped stacks' and crystalline oxides' values were calculated beforehand in our DFT code, with the same PAW files. A threshold shift is the vacuum step of a blank, which is the same stack with a layer of HfO₂, less this stack's. The learned potential is poor for open 4f shells, so it melted Y in place of Ho, and only the DFT relaxation tells the two apart. There Ho is trivalent, with its 4f electrons held in the core, so their levels are left out of the gap. The blank's layer has as many cations as this one. What HSE06 adds to the blank is taken from a blank with eight. No cell was tested for whether bonds still join the silica to the hafnia.", "check_against_measurements": "At this dose the method failed its check. With La, Al and Y, mean shifts from the blank were 0.37 V off, where predicting no shift gives 0.29, though the three came out in the measured order. From the stack with no layer, which wasn't the check's zero, they were 0.20 V off. The measured values were interpolated or scaled from other doses, and the other elements and quantities are unchecked at this one. Measured with Al alone, in other stacks: +40 mV for each 10¹⁴/cm² (Suarez-Segovia et al., IEEE Electron Device Letters), and +0.12 V for 0.56 nm of its oxide (Zheng et al., IEEE Transactions on Electron Devices, 2022). No measured shift was compared for Ho.", "limits": "There is no silicon channel, gate metal or fixed charge, and the layer was put at the interface by hand. The potentials have no explicit long-range electrostatics. PET-MAD's energies favour large dipoles more than r²SCAN's do, so it probably exaggerates differences between layers. The slab's free faces can set its gap. The melt's height is fixed by an assumed volume for each oxide, which the added thickness mostly repeats.", "note": "This is one small glass. Its step scatters from glass to glass by 0.6 to 1.2 V, depending on the layer, so only the mean of many is a prediction. A state's shares are as our DFT code divides it among the atoms, and another division would give other shares.", "caution": "Some of these results are doubtful; see the notes after them.", "zero_of_the_shifts": "The blank only adds HfO₂ to HfO₂, which should shift nothing, yet its vacuum step lies 0.41 ± 0.05 V from that of the stack with no layer, for an unknown cause. So the zero of these shifts is unsure by about that much, and those from the blank were mostly more negative than the measured ones. This layer's mean shift is negative from the blank and positive from the stack with no layer, so the calculation doesn't show which way it moves a threshold.", "threshold_shift_of_all_cells_V": {"mean": -0.282, "standard_error": 0.087, "cells": 128, "mean_from_the_stack_with_no_layer": 0.128}, "r2SCAN": {"vacuum_step_hafnia_less_silica_eV": -0.429, "slab_gap_eV": 4.218, "highest_filled_state_shares": {"O": 0.95, "Si": 0.0, "Hf": 0.02, "Ho": 0.02, "Al": 0.01}, "lowest_empty_state_shares": {"O": 0.43, "Si": 0.0, "Hf": 0.53, "Ho": 0.02, "Al": 0.01}, "threshold_shift_V": -1.348, "largest_force_left_eV_per_angstrom": 0.091, "dopants": {"Al": {"effective_coordination_number": 4.03, "oxygen_bond_angstrom": 1.778, "share_of_its_oxygens_on_Si": 0.11, "share_of_its_oxygens_on_Hf": 0.68}, "Ho": {"effective_coordination_number": 5.1, "oxygen_bond_angstrom": 2.261, "share_of_its_oxygens_on_Si": 0.2, "share_of_its_oxygens_on_Hf": 0.68}}, "Si_O_Si_bridges": 45, "oxygens_on_one_Si": 6, "O_O_bonds": 0}, "structure_from_the_learned_potentials": {"cell_angstrom": [10.5, 10.5, 30.0], "elements": "O O O Si O O Si Si O O O O O O Si O O Si Si O O O Si O O Si Si Si Si O O O Si Si O O O O O O O O O Si O Si O O O O O O Si Si Si O Si O Si O Si O O Si O Si Si O O O O O O O Hf O O O Hf O O O Hf O O O O Hf Hf Hf O Hf Hf Hf O Hf Hf O Hf O Hf Hf O O O Hf Hf O O O O O Hf O O O Hf O O O Hf Hf O Hf O Hf Hf O O O O O O O O O Hf O O O O O O O Ho O O O Ho O O O O Ho O Al Al Al O Ho O Al O O O O O O O Ho O Al Ho Al", "tags": "001010111011001110000110000011110101011110001100110011000111111100001100212122211211121222112121112111212212211112122212222121111112221122221212111111111111111111111111111111", "positions_angstrom": [[1.993, 1.491, 8.876], [4.124, 2.274, 7.479], [1.991, 9.269, 12.288], [9.264, 4.665, 5.955], [8.639, 8.658, 9.83], [5.684, 2.677, 5.448], [5.006, 9.695, 9.465], [3.75, 4.048, 11.284], [8.24, 0.619, 10.391], [8.797, 4.752, 7.51], [7.185, 6.668, 10.969], [0.924, 5.78, 9.719], [2.145, 7.383, 7.939], [10.11, 0.345, 8.632], [6.513, 5.213, 10.728], [9.436, 1.277, 16.374], [3.553, 3.349, 9.824], [0.971, 0.713, 7.869], [4.201, 2.12, 5.873], [4.209, 0.537, 5.511], [8.827, 8.846, 5.965], [4.166, 3.231, 12.615], [8.754, 10.172, 9.186], [0.707, 1.694, 6.586], [6.186, 9.282, 5.944], [2.077, 8.446, 6.707], [9.853, 7.606, 6.274], [4.667, 9.713, 6.332], [8.33, 1.725, 13.403], [8.568, 8.569, 14.703], [7.416, 4.256, 11.692], [6.692, 4.718, 9.182], [0.854, 7.152, 8.904], [8.917, 3.705, 11.319], [7.365, 2.613, 7.578], [4.951, 5.166, 11.132], [4.688, 10.034, 7.921], [3.813, 9.267, 10.478], [1.096, 6.879, 12.179], [0.808, 8.352, 10.028], [4.116, 0.376, 12.61], [10.065, 7.369, 7.901], [2.804, 2.816, 5.3], [7.881, 3.848, 8.496], [5.703, 0.483, 10.215], [6.911, 0.317, 11.286], [1.689, 9.894, 7.311], [1.978, 3.761, 7.577], [6.994, 1.208, 12.616], [6.94, 9.224, 11.75], [3.549, 8.567, 6.031], [7.71, 10.076, 7.968], [3.632, 9.446, 12.11], [0.973, 5.482, 11.322], [2.926, 2.761, 8.446], [8.186, 3.61, 5.282], [1.425, 3.113, 6.192], [6.029, 8.423, 9.434], [9.67, 9.34, 13.876], [0.589, 9.388, 14.709], [7.228, 8.19, 10.493], [1.616, 5.312, 17.572], [9.389, 0.509, 13.831], [0.804, 8.405, 11.634], [9.304, 6.249, 5.538], [7.235, 2.443, 5.956], [7.643, 9.903, 6.357], [7.726, 0.898, 5.666], [8.855, 3.375, 9.724], [2.319, 4.704, 11.661], [0.268, 4.088, 5.621], [0.856, 7.983, 5.723], [8.258, 4.783, 24.666], [5.375, 6.245, 18.131], [1.713, 3.031, 24.29], [10.132, 9.182, 17.882], [8.255, 1.284, 24.661], [0.242, 10.032, 22.904], [9.628, 8.281, 23.191], [3.87, 1.227, 21.028], [0.165, 6.799, 19.759], [0.24, 3.033, 22.902], [3.446, 6.159, 17.249], [6.506, 1.003, 20.826], [9.716, 4.703, 16.333], [2.965, 10.038, 22.706], [0.653, 1.508, 18.994], [1.714, 10.032, 24.292], [1.714, 6.53, 24.285], [6.965, 6.531, 24.293], [5.421, 3.222, 19.322], [10.194, 2.961, 20.236], [4.38, 8.283, 23.188], [7.427, 9.73, 20.81], [3.008, 8.284, 24.658], [6.95, 1.902, 19.194], [5.251, 6.502, 20.163], [3.783, 9.787, 18.592], [6.961, 3.031, 24.29], [1.939, 0.372, 16.773], [8.591, 3.125, 16.502], [7.044, 6.197, 17.053], [0.565, 1.282, 24.718], [7.966, 2.747, 14.583], [3.008, 4.781, 24.656], [9.628, 1.282, 23.19], [0.732, 0.94, 15.23], [5.817, 8.285, 24.718], [5.49, 3.03, 22.9], [4.305, 9.763, 15.777], [9.642, 1.213, 21.035], [4.139, 4.307, 16.618], [3.337, 9.836, 20.46], [2.967, 6.533, 22.702], [4.7, 2.09, 14.971], [5.493, 6.533, 22.904], [4.375, 1.281, 23.19], [0.567, 4.784, 24.716], [8.594, 6.509, 18.276], [8.216, 10.032, 22.707], [6.963, 10.032, 24.29], [9.626, 4.782, 23.191], [8.258, 8.282, 24.664], [3.566, 3.056, 20.366], [0.567, 8.279, 24.717], [8.575, 6.531, 20.341], [10.31, 10.138, 19.601], [4.262, 6.652, 15.349], [8.045, 0.002, 19.007], [1.465, 9.416, 20.273], [4.16, 4.886, 21.077], [8.215, 6.532, 22.708], [0.242, 6.531, 22.896], [5.816, 4.782, 24.715], [3.256, 6.58, 19.273], [9.634, 4.775, 21.042], [4.379, 4.781, 23.186], [5.814, 1.281, 24.717], [2.961, 3.027, 22.703], [3.007, 1.283, 24.666], [6.932, 5.441, 20.281], [8.212, 3.035, 22.706], [9.245, 8.681, 20.883], [5.494, 10.033, 22.897], [5.344, 4.441, 14.821], [1.625, 5.629, 14.918], [10.084, 4.77, 11.664], [8.684, 2.917, 18.782], [6.007, 8.295, 14.731], [6.819, 8.137, 16.781], [2.329, 7.929, 16.748], [9.237, 2.466, 12.273], [1.161, 2.786, 16.336], [0.189, 7.044, 17.693], [4.342, 8.244, 21.106], [3.664, 1.777, 13.539], [5.372, 0.695, 15.818], [4.898, 3.064, 17.605], [1.964, 1.621, 13.934], [2.446, 7.498, 14.412], [6.736, 3.946, 16.834], [0.992, 4.531, 16.098], [1.622, 3.73, 20.284], [6.787, 6.039, 15.062], [4.22, 8.271, 13.066], [6.788, 7.955, 20.313], [6.786, 10.423, 15.228], [3.288, 2.492, 18.37], [5.866, 1.481, 17.423], [8.236, 9.797, 16.74], [9.924, 8.881, 12.329], [3.102, 9.526, 17.028], [1.818, 5.945, 20.726], [1.804, 1.885, 17.718]]}, "structure_after_r2SCAN": {"cell_angstrom": [10.5, 10.5, 30.0], "elements": "O O O Si O O Si Si O O O O O O Si O O Si Si O O O Si O O Si Si Si Si O O O Si Si O O O O O O O O O Si O Si O O O O O O Si Si Si O Si O Si O Si O O Si O Si Si O O O O O O O Hf O O O Hf O O O Hf O O O O Hf Hf Hf O Hf Hf Hf O Hf Hf O Hf O Hf Hf O O O Hf Hf O O O O O Hf O O O Hf O O O Hf Hf O Hf O Hf Hf O O O O O O O O O Hf O O O O O O O Ho O O O Ho O O O O Ho O Al Al Al O Ho O Al O O O O O O O Ho O Al Ho Al", "tags": "001010111011001110000110000011110101011110001100110011000111111100001100212122211211121222112121112111212212211112122212222121111112221122221212111111111111111111111111111111", "positions_angstrom": [[1.993, 1.491, 8.876], [4.124, 2.274, 7.479], [1.899, 9.292, 12.215], [9.264, 4.665, 5.955], [8.609, 8.626, 9.783], [5.684, 2.677, 5.448], [4.966, 9.642, 9.446], [3.73, 4.037, 11.273], [8.215, 0.586, 10.378], [8.797, 4.752, 7.51], [7.17, 6.643, 10.945], [0.895, 5.772, 9.704], [2.145, 7.383, 7.939], [10.11, 0.345, 8.632], [6.497, 5.191, 10.717], [9.265, 1.158, 16.184], [3.558, 3.346, 9.814], [0.971, 0.713, 7.869], [4.201, 2.12, 5.873], [4.209, 0.537, 5.511], [8.827, 8.846, 5.965], [4.106, 3.192, 12.596], [8.756, 10.153, 9.179], [0.707, 1.694, 6.586], [6.186, 9.282, 5.944], [2.077, 8.446, 6.707], [9.853, 7.606, 6.274], [4.667, 9.713, 6.332], [8.19, 1.657, 13.323], [8.448, 8.421, 14.575], [7.395, 4.237, 11.676], [6.677, 4.707, 9.168], [0.854, 7.152, 8.904], [8.892, 3.678, 11.323], [7.365, 2.613, 7.578], [4.94, 5.143, 11.141], [4.688, 10.034, 7.921], [3.738, 9.223, 10.405], [1.064, 6.873, 12.13], [0.783, 8.362, 9.988], [4.052, 0.316, 12.533], [10.065, 7.369, 7.901], [2.804, 2.816, 5.3], [7.881, 3.848, 8.496], [5.654, 0.441, 10.16], [6.855, 0.279, 11.223], [1.689, 9.894, 7.311], [1.978, 3.761, 7.577], [6.86, 1.226, 12.498], [6.894, 9.193, 11.698], [3.549, 8.567, 6.031], [7.71, 10.076, 7.968], [3.542, 9.394, 12.037], [0.945, 5.462, 11.304], [2.926, 2.761, 8.446], [8.186, 3.61, 5.282], [1.425, 3.113, 6.192], [5.987, 8.369, 9.404], [9.525, 9.226, 13.757], [0.457, 9.293, 14.549], [7.202, 8.158, 10.451], [1.414, 5.156, 17.38], [9.208, 0.389, 13.683], [0.736, 8.396, 11.588], [9.304, 6.249, 5.538], [7.235, 2.443, 5.956], [7.643, 9.903, 6.357], [7.726, 0.898, 5.666], [8.845, 3.362, 9.722], [2.306, 4.706, 11.63], [0.268, 4.088, 5.621], [0.856, 7.983, 5.723], [8.011, 4.538, 24.406], [5.16, 6.129, 17.901], [1.467, 2.785, 24.03], [9.935, 8.998, 17.631], [8.009, 1.039, 24.402], [-0.005, 9.786, 22.645], [9.382, 8.035, 22.932], [3.632, 0.998, 20.779], [-0.03, 6.589, 19.511], [-0.007, 2.787, 22.643], [3.244, 5.991, 17.045], [6.259, 0.733, 20.586], [9.534, 4.526, 16.145], [2.718, 9.793, 22.447], [0.462, 1.303, 18.772], [1.467, 9.786, 24.033], [1.468, 6.285, 24.026], [6.718, 6.286, 24.034], [5.231, 3.012, 19.098], [10.01, 2.738, 20.034], [4.134, 8.038, 22.929], [7.216, 9.487, 20.548], [2.762, 8.038, 24.399], [6.748, 1.696, 19.016], [5.044, 6.275, 19.934], [3.63, 9.625, 18.362], [6.714, 2.785, 24.031], [1.774, 0.226, 16.551], [8.398, 2.983, 16.394], [6.848, 6.074, 16.866], [0.319, 1.037, 24.459], [7.746, 2.65, 14.487], [2.762, 4.535, 24.397], [9.381, 1.036, 22.931], [0.571, 0.847, 15.032], [5.57, 8.04, 24.459], [5.243, 2.785, 22.641], [4.138, 9.595, 15.568], [9.416, 0.981, 20.787], [3.944, 4.159, 16.427], [3.136, 9.605, 20.215], [2.72, 6.288, 22.443], [4.533, 1.959, 14.901], [5.246, 6.288, 22.644], [4.129, 1.035, 22.931], [0.32, 4.539, 24.456], [8.428, 6.363, 18.026], [7.969, 9.786, 22.448], [6.717, 9.786, 24.031], [9.379, 4.536, 22.932], [8.012, 8.036, 24.404], [3.375, 2.829, 20.116], [0.321, 8.033, 24.457], [8.382, 6.313, 20.087], [10.108, 9.932, 19.359], [4.099, 6.481, 15.139], [7.858, -0.195, 18.773], [1.27, 9.198, 19.985], [3.951, 4.652, 20.826], [7.968, 6.286, 22.448], [-0.004, 6.286, 22.637], [5.569, 4.536, 24.456], [3.044, 6.371, 19.068], [9.426, 4.552, 20.789], [4.132, 4.536, 22.927], [5.568, 1.036, 24.457], [2.715, 2.782, 22.444], [2.76, 1.038, 24.407], [6.745, 5.22, 19.96], [7.965, 2.79, 22.447], [9.042, 8.459, 20.624], [5.248, 9.787, 22.638], [5.201, 4.326, 14.675], [1.422, 5.536, 14.759], [10.072, 4.732, 11.657], [8.487, 2.73, 18.59], [5.835, 8.133, 14.568], [6.628, 8.015, 16.611], [2.159, 7.785, 16.543], [9.176, 2.435, 12.28], [1.002, 2.65, 16.145], [-0.004, 6.882, 17.466], [4.129, 8.012, 20.855], [3.534, 1.7, 13.446], [5.225, 0.512, 15.628], [4.745, 2.882, 17.354], [1.824, 1.54, 13.751], [2.316, 7.374, 14.28], [6.51, 3.83, 16.644], [0.804, 4.39, 15.903], [1.426, 3.512, 20.021], [6.625, 5.935, 14.871], [4.098, 8.172, 12.933], [6.583, 7.71, 20.089], [6.617, 10.246, 14.993], [3.13, 2.287, 18.122], [5.759, 1.295, 17.212], [8.05, 9.656, 16.544], [9.81, 8.793, 12.209], [2.928, 9.381, 16.813], [1.601, 5.701, 20.469], [1.621, 1.72, 17.518]]}, "notes_on_the_results": {"known_limit": "Where our DFT code holds a lanthanide's 4f shell in the core, it uses pslibrary's PAW files with an added f projector. That projector was set by agreement with VASP, so a repeat in VASP isn't wholly independent. "}, "run_times": ["melt and quench of 2 cells with the learned potential PET-MAD, 64 runs (174 atoms): 2,247 to 5,195 s each on 4 vCPUs (AMD EPYC, Intel Xeon).", "r²SCAN relaxation in our DFT code, 128 runs (174 atoms): 154 to 872 s each on 16 vCPUs (AMD EPYC, Intel Xeon).", "HSE06 single point in our DFT code, 4 runs (174 atoms): 819 to 1,365 s each on 16 vCPUs (AMD EPYC, Intel Xeon)."]}